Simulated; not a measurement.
{"formula": "Ba3Fe2AlO9", "space_group": "P-3m1", "property": "band gap", "method": {"name": "HSE06, without phonons or spin–orbit coupling", "program": "dft", "known_error": "In our tests HSE06 and r²SCAN disagreed on which magnets are half-metals, as on Co₂MnSi and Co₂FeSi, and we have no test of one spin's gap against measurement."}, "notes": ["HSE06 exaggerates a metal's splitting of the spins, and can make a half-metal of one that really has no such gap, or no moments.", "The calculation keeps the crystal's symmetry, so it could miss a gap that needs orbitals or charges to order, or atoms to pair.", "The remaining notes are on the crystal's structure and ground state.", "r²SCAN+U can choose the wrong magnetic order, or give one to a crystal that really has none."], "caution": "Some of these results are doubtful; see the notes after them.", "values": {"band_gap_eV": 0.0, "gap_of_one_spin_eV": 2.43, "sizes_of_the_largest_moments_within_atomic_spheres_μB": {"Fe": 3.52, "O": 0.13}}, "structure": {"cell": {"a": 5.586, "c": 6.836}, "sites": [["Ba", "1a", 0, 0, 0], ["Ba", "2d", "1/3", "2/3", 0.3325], ["Fe", "2d", "1/3", "2/3", 0.8269], ["Al", "1b", 0, 0, 0.5], ["O", "3e", 0.5, 0, 0], ["O", "6i", 0.1653, 0.8347, 0.6648]], "relaxed_in": "r²SCAN+U (U = 2.5 eV on Fe)", "starting_structure": "a calculated one from the Alexandria database"}, "ground_state": {"method": "r²SCAN+U", "program": "dft", "energy_above_hull_meV_per_atom": 118, "band_gap_eV": 0.0, "magnetic_order": "ferromagnetic"}, "notes_on_the_results": {"notes": ["It is a half-metal in HSE06: the minority spin has a gap of 2.43 eV, with the Fermi level about 0.2 eV above the gap's lower edge.", "In r²SCAN+U it isn't a half-metal.", "HSE06's run for the gap ends with other moments than the ground state's: the net moment per formula unit goes from 8.89 to 7.00 μB.", "The remaining notes are on the crystal's structure and ground state.", "The crystal comes out as a metal with its U, which suits insulators: a U favours moments, and an order of charges or orbitals that would open a gap can be missed."]}, "run_times": {"this_property": ["HSE06 single point with band energies, 2 runs (15 atoms, 100 k-points, bands at 9 k-points, spin-polarised): 83 s to 1.9 min each on 16 vCPUs.", "PBEsol+U single point, 6 runs (15 atoms, 18 k-points, spin-polarised): 12 to 27 s each on 4 vCPUs (Intel Xeon), summing to 2.2 min.", "PBEsol+U search for the lowest filling of the orbitals (15 atoms, 18 k-points, spin-polarised, light settings): 12 s on 4 vCPUs (Intel Xeon).", "Together these used 62 vCPU-minutes."]}}